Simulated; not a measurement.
{"formula": "SiO2", "space_group": "P3_221", "property": "point defect", "of": {"defect": "Ag on Si's site"}, "method": {"name": "HSE06 supercell at one k-point, with the atoms relaxed from where r²SCAN left them after a search in PBEsol, and corrected for its size", "program": "VASP 6.6.1, with our DFT code for the band gap and the permittivities, and pydefect 0.10.1 for the correction", "known_error": "Twelve levels of V to Ni in five semiconductors, none an oxide or halide, lay 0.2 eV too near the valence band on average and up to 0.75; those tests had no relaxation in the hybrid and no 4d or 5d guest. This method failed a later check on impurities of many sorts, though it would have passed without the cases in Ge. It missed 11 of 52 measured levels, and we allowed at most a fifth. With each missed one put at a band edge, it was off by 17% of the gap on average, and a guess of mid-gap by 24%. That leaves out 54 more, which it hadn't settled or hadn't been run for. Of the 33 in hosts other than Ge it missed 2, and was off by 9%, against that guess's 24%."}, "notes": ["Charges from +3 to −3 were calculated, in a supercell of 72 atoms whose images lie 9.8 Å apart. There, at one mean-value k-point, away from Γ, VASP relaxed 38 defect structures with PBEsol, and then, with r²SCAN, the best at each charge that the defect held. A relaxation stops, often at its first step in the second functional, once it is predicted to gain under 4 meV more in the first or 8 meV in the second, and that gain is counted. One that runs out of steps may have up to 50 meV left. The size correction (after Kumagai and Oba) uses a static permittivity of 4.4 to 4.6 by axis.", "Each charge's spin was chosen at a k-point that splits degenerate levels, and in PBEsol unless another came close there, so a higher one may be the true one. Only the nearest neighbours are listed, so longer bonds may be left out.", "The remaining notes are on the crystal's structure and ground state.", "The gap in r²SCAN is typically 20 to 30% too narrow, by our tests."], "caution": "Some of these results are doubtful; see the notes after them.", "structure": {"cell": {"a": 4.923, "c": 5.418}, "sites": [["Si", "3a", 0.4693, 0, "2/3"], ["O", "6c", 0.1448, 0.7315, 0.5483]], "relaxed_in": "r²SCAN", "starting_structure": "a measured one from the Crystallography Open Database"}, "values": {"stable_charges": null, "transition_levels": null}, "ground_state": {"method": "r²SCAN", "program": "our DFT code", "energy_above_hull_meV_per_atom": 0, "magnetic_order": "none"}, "notes_on_the_results": {"notes": ["The defect's levels aren't settled, since at a charge of +1 the whole cell rearranged. Started from the same rearrangement, the perfect supercell gains nothing that matters in PBEsol, so the rearrangement is the defect's own, and reaches too far for this cell. The study goes on without counting those runs of the defect, so none of the numbers below is settled.", "VASP then relaxed the perfect cell and seven of the defect's structures in HSE06, on the same lattice. The perfect cell's atoms moved by up to 0.02 Å, which gained 0.05 eV, and the defect's structures were given the same moves beforehand. The valence-band top is the perfect cell's highest level, moved by r²SCAN's step from its k-point to the true top. The gap of 7.81 eV is HSE06's by our DFT code on r²SCAN's structure, plus the 0.03 eV by which relaxing widened it at the cell's k-point.", "As the Fermi level rises through the gap, the defect's charge goes from +2 to 0, then −1, then −2, then −3. (+2/0) lies 1.53 eV above the valence-band top and 6.28 eV below the conduction-band bottom. It takes more than one electron at once (negative U), and there the charge +1 lies 0.95 eV higher. (0/−1) lies 2.34 eV above the valence-band top and 5.47 eV below the conduction-band bottom. (−1/−2) lies 4.31 eV above the valence-band top and 3.50 eV below the conduction-band bottom. (−2/−3) lies 6.42 eV above the valence-band top and 1.39 eV below the conduction-band bottom.", "Counting from the valence-band top, the study from r²SCAN's energies, in HSE06's gap of 7.78 eV on r²SCAN's structure, has (+2/0) at 1.26 eV; (0/−1) at 2.70 eV; (−1/−2) at 4.49 eV; (−2/−3) at 6.45 eV.", "At a charge of −3, it has 4 O at 2.18 to 2.32 Å, where Si had 4 O at 1.61 Å, and lies 0.4 Å off the site, and 3 O atoms have moved 0.8 to 0.9 Å away from the defect's site. At a charge of −2, with one unpaired electron and 60% of the atoms' spin on one Ag, it has 4 O at 1.99 to 2.22 Å, where Si had 4 O at 1.61 Å, and lies 0.7 Å off the site, and 2 O atoms have moved 0.9 Å away from the defect's site. At a charge of −1, it has 4 O at 1.92 to 1.99 Å, where Si had 4 O at 1.61 Å, and 4 O atoms have moved 0.7 to 0.8 Å off their sites. At a charge of 0, with one unpaired electron and 76% of the atoms' spin on two O, it has 4 O at 1.89 to 2.05 Å, where Si had 4 O at 1.61 Å, and lies 0.6 Å off the site, and 2 O atoms have moved 0.7 Å away from the defect's site. At a charge of +2, with three unpaired electrons and 76% of the atoms' spin on two O and one Ag, it has 3 O at 1.99 to 2.33 Å, where Si had 4 O at 1.61 Å (of which 2 O are now 3.01 to 3.67 Å away), and lies 1.8 Å off the site, and one O atom has moved 1.8 Å off its site, and two O have formed a bond of 1.22 Å.", "The defect's own relaxation in HSE06 gained 0.61 eV at +3, 0.13 eV at +2, 0.26 eV at +1, 0.04 eV at 0, 0.03 eV at −1, 0.03 eV at −2 and 0.05 eV at −3.", "At a charge of −2 the defect can capture a hole from the valence-band top, which frees 4.31 eV. Its luminescence isn't settled, since its levels aren't, so these numbers are only for information. The atoms then move, by 6.7 amu^½ Å in mass-weighted distance, and give 0.98 eV to phonons, so the emission peaks at 3.32 eV. Of that relaxation, 0.37 eV is the correction for the cell's size, mostly for the ions' polarisation beyond it. The motion and its forces are only those within the cell. By the forces that set off that motion, the phonons' mean energy is 89 meV, and so the Huang–Rhys factor is 11. That makes the band 0.69 eV wide at half its height in the cold, and 0.72 eV at 300 K. The two states' parabolas cross 2.8 eV up, which is the classical barrier to capture without light. Any error in HSE06's gap passes into these energies.", "At a charge of +3 and +1 at least one starting structure didn't settle, or rearranged the whole cell, and is left out. Where Ag has a partly filled d or f shell, its levels are less sure, since its starting structures and spins come from semilocal functionals, and a hybrid too can misplace such a shell.", "No functional gave this defect settled charges or levels, so there are none to compare."]}, "run_times": {"this_property": ["Our DFT code, r²SCAN single point (9 atoms, 5×5×5 k-mesh): 3 s on 4 vCPUs (AMD EPYC).", "Our DFT code, HSE06 single point with band energies (9 atoms, 4×4×4 k-mesh, bands at 3 k-points): 11 s on 16 vCPUs (AMD EPYC).", "Our DFT code, r²SCAN single point with band energies (9 atoms, 180 k-points, bands at 4 k-points): 4 s on 4 vCPUs (AMD EPYC).", "Our DFT code, r²SCAN DFPT Γ-point phonons, permittivity and Born charges with their ground state (9 atoms, 5×5×5 k-mesh, further k-points of its own for the field's response): 11 s on 16 vCPUs (AMD EPYC).", "pydefect, finite-size charge corrections, 48 runs: 2 to 3 s each on 4 vCPUs, summing to 2.1 min.", "Its runs, timed or not, include those on the perfect crystal, and the semilocal search for the defect's structures."]}}